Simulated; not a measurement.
{"formula": "Rb2Cd2Be3F12", "space_group": "P2_13", "property": "elastic stiffness", "method": {"name": "r²SCAN, from the stresses under small strains with the atoms relaxed, at 0 K", "program": "dft", "known_error": "In our tests of r²SCAN on semiconductors and insulators without moments, the bulk modulus was typically 6% from the measured one (167 crystals), and the shear modulus 4%, mostly too high (57)."}, "notes": ["The remaining notes are on the crystal's structure and ground state.", "The gap of a halide in r²SCAN is typically 25 to 35% too narrow, by our tests."], "caution": "Some of these results are doubtful; see the notes after them.", "values": {"bulk_modulus_GPa": null, "shear_modulus_GPa": null, "young_modulus_GPa": null, "poisson_ratio": null, "elastically_stable": null, "elastic_constants_GPa": null, "density_g_per_cm3": 3.85}, "structure": {"cell": {"a": 10.397}, "sites": [["Rb", "4a", 0.0563, 0.0563, 0.0563], ["Rb", "4a", 0.2945, 0.2945, 0.2945], ["Cd", "4a", 0.5773, 0.5773, 0.5773], ["Cd", "4a", 0.8352, 0.8352, 0.8352], ["Be", "12b", 0.0258, 0.7399, 0.1249], ["F", "12b", -0.0038, 0.6011, 0.167], ["F", "12b", 0.0092, 0.8303, 0.242], ["F", "12b", 0.0228, 0.9288, 0.7877], ["F", "12b", 0.0708, 0.164, 0.7507]], "relaxed_in": "r²SCAN", "starting_structure": "a measured one from the Crystallography Open Database"}, "ground_state": {"method": "r²SCAN", "program": "dft", "energy_above_hull_meV_per_atom": 7, "magnetic_order": "none"}, "notes_on_the_results": {"notes": ["A strain of about 1% moves atoms by up to 0.75 Å, and that cell ends about 3 meV per atom below the relaxed crystal. So the crystal is unstable, or only a small barrier keeps it from a lower structure, and there are no reliable elastic constants. Atoms of the site F3, counting that element's sites in the structure's order, move furthest, one of them roughly along b, under the strain ε₂ = −1%, ε₅ = +1.5%.", "A linear fit to the stresses all the same gives, in GPa, C₁₁ = 14.1, C₁₂ = 24.3, C₄₄ = 17.6 (atoms relaxed under strains of about 1%). By those the crystal would be mechanically unstable, but such a fit can't show that it is. These numbers may be far off, and don't count as results.", "That fit includes the lower structure's stress, so its numbers aren't this crystal's."]}, "run_times": {"this_property": ["r²SCAN relaxation in a fixed cell for the elastic constants, 2 runs (76 atoms, 3×3×3 k-mesh, 8 steps): 4.8 to 5.2 min each on 16 vCPUs (Intel Xeon)."]}}